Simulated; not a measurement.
{"formula": "NiPSe", "space_group": "P2_13", "property": "Bader charges", "method": {"name": "r²SCAN, with Bader's analysis of the density", "program": "our DFT code", "known_error": "In our tests on over 100 crystals, our DFT code's and VASP's mean charges of an element differed by 0.01 e in the median, and by about 0.3 e at most, in perchlorates, where our DFT code's match a calculation with all the electrons."}, "notes": ["A Bader charge is not an oxidation state: in a salt it's usually smaller, and in an alloy it also counts how the atoms share the space.", "Our own script averages the atoms' charges, and gives any maximum of the density on a bond between two like atoms of a non-metal or metalloid to those atoms.", "Electrons between the atoms, as in an electride, count as an atom's unless the density has a maximum there."], "structure": {"cell": {"a": 5.698}, "sites": [["Ni", "4a", 0.0145, 0.0145, 0.0145], ["P", "4a", 0.6163, 0.6163, 0.6163], ["Se", "4a", 0.3818, 0.3818, 0.3818]], "relaxed_in": "r²SCAN", "starting_structure": "a calculated one from the Alexandria database"}, "values": {"mean_charges_e": {"Ni": 0.34, "P": -0.01, "Se": -0.32}, "mean_basin_volumes_Å3": {"Ni": 10.9, "P": 16.1, "Se": 19.3}}, "ground_state": {"method": "r²SCAN", "program": "our DFT code", "energy_above_hull_meV_per_atom": 60, "magnetic_order": "none"}, "notes_on_the_results": {"notes": ["The remaining notes are on the crystal's structure and ground state.", "Another structure of this formula, one built by analogy with a form of PdPSe, in space group Pbcn, lies 31 meV per atom below the crystal."]}, "run_times": {"this_property": ["Our DFT code, r²SCAN single point with Bader charges (12 atoms, 432 k-points): 75 s on 4 vCPUs (Intel Xeon)."]}}